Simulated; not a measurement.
{"formula": "Cs2CdF5", "space_group": "P4/mmm", "property": "relaxed structure and formation energy", "method": {"name": "r²SCAN", "program": "dft", "known_error": "On oxides and halides in our tests, it missed measured formation enthalpies by 0.07 eV per atom and volumes by 1% on average. Its competing phases and elements may have used any of our builds. Put on one zero, their energies agreed within 0.13 meV per atom in nine of ten, but about one magnetic run in fifty ended in another state."}, "notes": ["A learned potential took the relaxation's first steps, and DFT finished it. No distortion of lower symmetry was looked for, except any that an order of spins or orbitals brings, so the crystal may be unstable against one.", "The hull is built from a list of measured and predicted phases of these elements, in the same method. Most of those were relaxed by a learned potential and then loosely by DFT, which in a few left the potential's cell as it was.", "The states at the Fermi level are averaged over about 0.1 eV.", "A label such as F1 counts that element's sites, in the structure's order.", "The formation energy is relative to bcc Cs, hcp Cd and F₂ molecules.", "Our list of phases has no other structure of this formula, so none was compared.", "Without a U, r²SCAN can turn an insulating oxide or halide with moments into a metal.", "r²SCAN can give a metal moments that are too large, or that the real one lacks, and can choose the wrong order."], "caution": "Some of these results are doubtful; see the notes after them.", "structure": {"cell": {"a": 6.456, "c": 4.414}, "sites": [["Cs", "2e", 0, 0.5, 0.5], ["Cd", "1a", 0, 0, 0], ["F", "1b", 0, 0, 0.5], ["F", "4j", 0.228, 0.228, 0]], "relaxed_in": "r²SCAN", "before_relaxation": {"source": "a calculated one from the Alexandria database", "space_group": "P4/mmm", "cell": {"a": 6.613, "c": 4.456}, "sites": [["Cs", "2e", 0, 0.5, 0.5], ["Cd", "1a", 0, 0, 0], ["F", "1b", 0, 0, 0.5], ["F", "4j", 0.2283, 0.2283, 0]]}}, "values": {"formation_energy_eV_per_atom": -2.442, "energy_above_hull_meV_per_atom": 33, "cohesive_energy_eV_per_atom": 3.3, "band_gap_eV": 0.0, "states_at_fermi_level_per_eV_per_atom": 0.34, "unenhanced_sommerfeld_coefficient_mJ_per_K2_per_mol_of_atoms": 0.79, "density_g_per_cm3": 4.27, "volume_Å3_per_atom": 23.0, "magnetic_order": "ferromagnetic", "kind_of_order_is_decided_in_this_method": false, "net_moment_μB_per_formula_unit": 1.0, "dimensions_of_bonding": 3, "is_polar": false, "nearest_neighbours_Å": {"Cd–F": 2.08, "Cs–F": 3.18}, "neighbours": {"Cs": "10 F (8 at 3.18 and 2 at 3.23 Å)", "Cd": "6 F (4 at 2.08 and 2 at 2.21 Å) [CdF₆ octahedron]", "F1": "2 Cd at 2.21 Å (180° apart) and 4 Cs at 3.23 Å", "F2": "1 Cd at 2.08 Å and 4 Cs at 3.18 Å"}, "shortest_distances_of_other_pairs_Å": {"Cs–Cd": 3.91}, "lowest_mixture_of_other_formulas": [{"formula": "CsCdF3", "space_group": "Pm-3m", "share_of_atoms": 0.625, "formation_energy_eV_per_atom": -2.729, "structure_is_from": "the Materials Project"}, {"formula": "CsF2", "space_group": "I4/mmm", "share_of_atoms": 0.375, "formation_energy_eV_per_atom": -2.049, "structure_is_from": "Alexandria"}], "energy_above_that_mixture_meV_per_atom": 33}, "notes_on_the_results": {"notes": ["Through its 6 F, Cd shares corners with 2 Cd (Cd–F–Cd 180°). That count leaves out Cs.", "The relaxed crystal is itself among the listed phases, one from Alexandria.", "The magnetic order is undecided, since the lowest states are too close to rank with confidence.", "The Cd ions lie on a symmetry axis and, by a rough count from the net moment, may have their d level partly filled. Uniform strains that split it led to no clearly lower state, but no run started from a Jahn–Teller distortion that alternates from ion to ion. So r²SCAN could have missed a gap that needs such a distortion, or an order of the orbitals or charges."]}, "run_times": {"relaxation_and_ground_state": ["The learned potential PET-MAD, first guess at the structure, which DFT may not use (8 atoms): 14 s on 4 vCPUs (Intel Xeon).", "r²SCAN single point, 16 runs: from 6 s (8 atoms, 144 k-points, light settings) to 28 s (8 atoms, 512 k-points, spin-polarised) on 4 vCPUs (Intel Xeon), summing to 3.8 min.", "r²SCAN single point, 4 runs (16 atoms, spin-polarised): from 5 s (90 k-points, light settings) to 20 s (256 k-points) on 16 vCPUs, summing to 51 s.", "r²SCAN relaxation, 2 runs (spin-polarised, 5 steps): 13 s (8 atoms, 192 k-points) and 14 s (16 atoms, 4×4×4 k-mesh) on 16 vCPUs (Intel Xeon).", "r²SCAN single point with band energies, 2 runs (8 atoms, 512 k-points, spin-polarised): 13 s (bands at 138 k-points) and 14 s (bands at 13 k-points) on 16 vCPUs (Intel Xeon).", "Together these used 44 vCPU-minutes."]}}